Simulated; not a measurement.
{"material": "amorphous In₇₆Ga₁₈Zn₆ oxide", "family": "amorphous oxide semiconductors", "design": {"base": "In", "second": "Zn", "second_percent": 6, "third": "Ga", "third_percent": 18, "fourth": null, "fourth_percent": 0}, "nominal_atomic_percent": {"Ga": 7.29, "In": 30.77, "O": 59.51, "Zn": 2.43}, "method": "One cell of this glass, which learned potentials quenched from the melt and DFT then relaxed. One cell's values scatter about the glass's. Springs kept the hot anions from pairing. So fast a quench leaves more disorder than a real glass has, and the composition may really crystallise or unmix. VASP then calculated the cells in r²SCAN+rVV10 at one k-point, without spin. A cell counts as relaxed if no force is over 0.15 eV/Å. A learned potential proposes how the ions follow a strain or a field, and directions in which it slides are pinned. That can leave one cell's modulus a fifth too high. The moduli are Voigt's averages, an upper bound. Neighbours are counted within 1.32 times the cation's usual distance to its three nearest anions, and their means are over the cations. The mean bond length averages each kind of bond's median. The formation energy is from the elements' crystals and molecules, whose runs had their own cutoff and k-meshes, with no correction. The electrons' responses are plain r²SCAN's. ε∞ is from our DFT code, by perturbation theory on a 3×3×3 mesh, with the cells as VASP had relaxed them. The ions' part of κ is VASP's, with Born charges from a finite field at one k-point. The spectrum is VASP's, of independent electrons on a 3×3×3 mesh, with the empty bands raised by HSE06's shift. Tauc's line is fitted where α is 30,000 to 200,000 per cm, and no gap is given where it ends well below the cells' lowest transitions. The index is at 633 nm, from our DFT code's ε∞, with that spectrum's dispersion.", "check_against_measurements": {"summary": "Against measurements on dense films and bulk glasses of oxides and oxynitrides, this method's mean error, and its root-mean-square error in a change, were: density 1% low and 5% (45 cases); Young's modulus 18% low and 21% (29 cases); index 1% high and 3% (34 cases); dielectric constant κ 3% low and 37% (76 cases); Tauc gap 13% low and 23% (31 cases, and 1 with no value). Over amorphous materials of all sorts, they were 1% high and 2% for 50 bond lengths, and 1% high and 13% for 53 coordination numbers. No formation energy or thermal conductivity was compared. Those cases had ε∞ from VASP's finite field at one k-point, so the index and κ with our DFT code's ε∞ haven't been compared with measurements.", "properties": {"density": {"bar": "met", "least_change_taken_as_resolved": "12%"}, "Young's modulus": {"bar": "missed, with an error in a change of 21% (23% among films), against a bar of 11% and 64% for predicting no change", "least_change_taken_as_resolved": "26%"}, "refractive index": {"bar": "missed, with an error in a change of 4.1% among films, against a bar of 3.5% and 19% for predicting no change", "least_change_taken_as_resolved": "7%"}, "dielectric constant κ": {"bar": "missed, with an error in a change of 37% (45% among films), against a bar of 15% and 90% for predicting no change", "least_change_taken_as_resolved": "57%"}, "mean bond length": {"bar": "missed, with an error in a change of 2.7% among films, against a bar of 2% and 22% for predicting no change", "least_change_taken_as_resolved": "4%"}, "mean coordination number": {"bar": "missed, with an error in a change of 13% (15% among films), against a bar of 10% and 69% for predicting no change", "least_change_taken_as_resolved": "17%"}}}, "atoms_in_the_cell": {"Ga": 7, "In": 31, "O": 60, "Zn": 3}, "density_g_per_cm3": 6.618, "youngs_modulus_gpa": 113.116, "mean_coordination": 5.366, "mean_bond_length_angstrom": 2.118, "formation_energy_ev_per_atom": -1.815, "static_dielectric_constant": 15.278, "refractive_index": 2.152, "bulk_modulus_gpa": 108.419, "shear_modulus_gpa": 42.65, "electronic_dielectric_constant": 4.369, "hse06_gap_between_levels_at_gamma_ev": 2.072, "failures": [], "structure_from_the_learned_potential": {"cubic_cell_side_angstrom": 10.955, "positions_angstrom": {"Ga": [[6.856, 5.971, 2.341], [10.096, 2.559, 0.73], [1.729, 2.972, 1.897], [10.727, 10.671, 2.026], [0.326, 8.006, 4.056], [7.805, 6.944, 10.265], [5.454, 7.45, 8.261]], "In": [[2.092, 8.253, 1.639], [4.75, 2.862, 8.332], [10.804, 10.785, 9.843], [8.037, 8.817, 2.077], [10.41, 7.773, 7.439], [5.575, 5.238, 5.59], [8.91, 10.218, 4.904], [0.24, 4.791, 5.83], [1.265, 10.58, 6.84], [1.751, 2.647, 9.424], [2.942, 10.82, 3.556], [2.425, 8.529, 9.271], [5.535, 8.281, 4.236], [9.643, 1.596, 7.184], [7.091, 0.943, 1.752], [4.586, 10.68, 8.024], [2.817, 5.444, 4.03], [7.621, 1.884, 9.57], [10.136, 5.492, 2.275], [3.825, 0.659, 0.216], [7.719, 4.685, 7.826], [7.715, 9.862, 8.021], [6.071, 0.739, 5.027], [10.441, 4.87, 9.027], [5.111, 8.727, 0.549], [2.683, 5.381, 7.832], [8.23, 3.43, 4.305], [10.502, 7.905, 10.687], [3.876, 5.208, 0.445], [3.44, 2.551, 5.341], [0.326, 1.744, 4.366]], "O": [[9.07, 3.12, 8.383], [0.114, 3.571, 10.503], [3.516, 1.381, 9.072], [1.982, 7.28, 3.484], [8.536, 5.409, 9.682], [4.074, 9.805, 9.983], [0.322, 6.819, 1.276], [8.248, 6.866, 1.156], [0.401, 9.375, 8.411], [6.076, 7.434, 10.033], [0.735, 8.582, 5.784], [6.322, 6.148, 7.356], [10.811, 3.431, 2.233], [5.344, 1.824, 1.039], [10.505, 0.306, 5.831], [0.012, 0.923, 0.611], [7.115, 3.866, 5.956], [4.419, 1.373, 3.81], [9.952, 3.032, 5.402], [7.805, 0.491, 6.284], [5.575, 4.859, 1.61], [9.4, 8.502, 3.713], [4.274, 6.791, 5.064], [1.894, 6.119, 6.042], [2.087, 0.904, 5.39], [9.029, 0.33, 8.87], [10.396, 6.179, 4.292], [6.0, 7.736, 2.226], [0.555, 6.764, 9.082], [6.921, 9.941, 3.984], [6.364, 0.356, 8.994], [1.036, 4.033, 7.82], [4.498, 4.084, 4.151], [9.621, 0.582, 3.241], [2.617, 4.572, 2.026], [2.476, 2.232, 0.401], [6.446, 3.524, 9.106], [0.657, 1.171, 8.356], [1.239, 9.217, 10.861], [3.345, 4.293, 9.583], [0.976, 9.608, 2.982], [3.457, 7.27, 0.388], [6.968, 2.028, 3.516], [9.651, 5.772, 7.0], [9.699, 9.527, 0.937], [2.94, 9.504, 7.405], [4.839, 1.383, 6.63], [3.659, 7.097, 8.392], [8.266, 4.7, 2.7], [1.652, 3.648, 4.643], [3.595, 9.966, 1.687], [8.853, 8.222, 9.343], [6.808, 10.049, 0.936], [5.874, 9.035, 7.431], [3.923, 9.462, 4.772], [4.015, 4.069, 6.806], [6.967, 6.519, 4.3], [8.738, 8.621, 6.434], [8.346, 2.118, 0.544], [1.579, 1.348, 2.782]], "Zn": [[8.658, 7.048, 5.092], [2.809, 8.079, 5.783], [5.147, 3.047, 2.59]]}}, "structure_relaxed_by_dft": {"cubic_cell_side_angstrom": 10.93, "positions_angstrom": {"Ga": [[6.843, 5.944, 2.33], [10.069, 2.571, 0.734], [1.725, 2.965, 1.907], [10.719, 10.67, 2.02], [0.327, 7.986, 4.052], [7.789, 6.93, 10.238], [5.44, 7.435, 8.232]], "In": [[2.093, 8.236, 1.637], [4.737, 2.85, 8.306], [10.756, 10.755, 9.824], [8.029, 8.795, 2.074], [10.379, 7.76, 7.43], [5.565, 5.224, 5.574], [8.889, 10.184, 4.894], [0.237, 4.775, 5.809], [1.257, 10.559, 6.823], [1.745, 2.637, 9.419], [2.929, 10.789, 3.554], [2.416, 8.5, 9.257], [5.529, 8.263, 4.227], [9.61, 1.594, 7.174], [7.108, 0.917, 1.773], [4.56, 10.656, 7.992], [2.813, 5.437, 4.021], [7.581, 1.886, 9.573], [10.115, 5.476, 2.268], [3.84, 0.654, 0.211], [7.7, 4.666, 7.815], [7.684, 9.848, 7.997], [6.039, 0.721, 5.003], [10.423, 4.855, 8.999], [5.097, 8.707, 0.553], [2.667, 5.364, 7.812], [8.208, 3.416, 4.299], [10.481, 7.884, 10.67], [3.86, 5.191, 0.437], [3.438, 2.552, 5.312], [0.315, 1.747, 4.359]], "O": [[9.05, 3.115, 8.387], [0.135, 3.605, 10.51], [3.487, 1.37, 9.038], [1.995, 7.273, 3.483], [8.529, 5.391, 9.67], [4.064, 9.773, 9.951], [0.331, 6.81, 1.282], [8.251, 6.853, 1.156], [0.392, 9.357, 8.395], [6.054, 7.416, 10.012], [0.723, 8.568, 5.784], [6.331, 6.142, 7.328], [10.78, 3.413, 2.264], [5.374, 1.795, 1.014], [10.472, 0.305, 5.812], [0.022, 0.944, 0.594], [7.095, 3.841, 5.954], [4.394, 1.375, 3.774], [9.92, 3.026, 5.407], [7.779, 0.494, 6.266], [5.571, 4.831, 1.57], [9.381, 8.467, 3.705], [4.27, 6.787, 5.065], [1.883, 6.098, 6.02], [2.083, 0.908, 5.38], [8.987, 0.333, 8.859], [10.381, 6.147, 4.278], [5.975, 7.704, 2.221], [0.579, 6.743, 9.058], [6.914, 9.915, 3.953], [6.325, 0.375, 8.961], [1.022, 4.006, 7.79], [4.497, 4.086, 4.124], [9.556, 0.585, 3.216], [2.599, 4.581, 2.024], [2.501, 2.233, 0.416], [6.42, 3.534, 9.095], [0.641, 1.172, 8.34], [1.239, 9.207, 10.846], [3.33, 4.275, 9.55], [0.974, 9.588, 2.987], [3.44, 7.248, 0.371], [6.937, 2.025, 3.518], [9.612, 5.77, 6.97], [9.681, 9.522, 0.922], [2.924, 9.471, 7.386], [4.823, 1.381, 6.601], [3.647, 7.075, 8.362], [8.25, 4.673, 2.686], [1.645, 3.629, 4.612], [3.597, 9.933, 1.692], [8.841, 8.208, 9.312], [6.803, 10.012, 0.92], [5.852, 9.021, 7.387], [3.957, 9.478, 4.784], [4.008, 4.069, 6.781], [6.956, 6.492, 4.291], [8.707, 8.607, 6.424], [8.32, 2.126, 0.56], [1.541, 1.313, 2.763]], "Zn": [[8.643, 7.001, 5.109], [2.817, 8.063, 5.786], [5.149, 3.03, 2.562]]}}, "run_times": ["r²SCAN response to a field in our DFT code, 4 runs (99 to 101 atoms): 28 to 34 s each on one H100."]}